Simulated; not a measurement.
{"formula": "Ba2YOsO6", "space_group": "Fm-3m", "property": "electronic permittivity and Born charges", "method": {"name": "HSE06 perturbation theory, with the ions held, on the structure from r²SCAN, in its magnetic order and averaged over that order's domains", "program": "dft", "known_error": "In our tests of HSE06 on 15 magnetic insulators, beside four in which it gave no value or didn't finish, the electronic permittivity was typically 6% from the measured one, and no crystal's mean error was much over 10%, except in two compounds of Eu, whose values were 20 and 51% too high, but no tested crystal had a moment on a 4d or 5d metal."}, "notes": ["The indices and the reflectance, at normal incidence, hold well below the gap and above the vibrations, and the polarisability is by Clausius and Mossotti's relation.", "Tensors have x along a and y in the plane of a and b, and a Born tensor is that of the atom at its site's listed position, with a row for each direction of the field.", "The structure's stability wasn't tested in HSE06.", "The values leave out spin–orbit coupling.", "The remaining notes are on the crystal's structure and ground state.", "The magnetic orders were compared without spin–orbit coupling, which is strong on Os, and can change which is lowest.", "r²SCAN can choose the wrong magnetic order, or give one to a crystal that really has none."], "caution": "Some of these results are doubtful; see the notes after them.", "structure": {"cell": {"a": 8.372}, "sites": [["Ba", "8c", 0.25, 0.25, 0.25], ["Y", "4a", 0, 0, 0], ["Os", "4b", 0.5, 0.5, 0.5], ["O", "24e", 0.2653, 0, 0]], "relaxed_in": "r²SCAN", "starting_structure": "a calculated one from the Materials Project"}, "values": {"electronic_permittivity": 4.74, "refractive_index": 2.18, "principal_refractive_indices": [2.177, 2.177, 2.177], "birefringence": 0.0, "reflectance_below_the_gap": 0.137, "electronic_polarisability_Å3_per_formula_unit": 19.4, "electronic_permittivity_tensor": [[4.74, 0, 0], [0, 4.74, 0], [0, 0, 4.74]], "born_charges_e": [{"site": "Ba", "mean": 2.74}, {"site": "Y", "mean": 5.07}, {"site": "Os", "mean": 5.64}, {"site": "O", "mean": -2.7, "tensor": [[-4.54, 0, 0], [0, -1.78, 0], [0, 0, -1.78]]}]}, "ground_state": {"method": "r²SCAN", "program": "dft", "energy_above_hull_meV_per_atom": 0, "magnetic_order": "antiferromagnetic"}, "notes_on_the_results": {"notes": ["Where the gap without exact exchange is narrow or closed, as it is here, HSE06's electronic permittivity can be far off.", "The remaining notes are on the crystal's structure and ground state.", "Without a U, the gap in r²SCAN of a compound with moments on an open d shell can be several times too narrow."]}, "run_times": {"this_property": ["HSE06 single point (20 atoms, 36 k-points, spin-polarised): 27 s on 16 vCPUs (AMD EPYC).", "HSE06 DFPT permittivity and Born charges with their ground state (20 atoms, 36 k-points, further k-points of its own for the field's response, spin-polarised): 3.5 min on 32 vCPUs (AMD EPYC).", "Together these used 2.0 vCPU-hours."]}}